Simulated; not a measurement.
{"formula": "PtAgSn2", "space_group": "P-3m1", "property": "optical response and colour of a metal", "method": {"name": "r²SCAN", "program": "dft", "known_error": "In our tests on 21 metals, its reflectance near 633 nm missed the measured one by 4 percentage points in the median, but by 19 to 28 in copper, TiN and AuAl₂, and in an earlier test by 38 in VN."}, "notes": ["The spectrum is that of independent particles, without local fields or spin–orbit coupling. The free electrons' damping isn't calculated, but taken as 0.1 eV. The transitions between bands are smeared by 0.1 eV, and their lifetimes, which would smooth peaks and dips, are left out.", "A reflectance is a flat surface's at normal incidence, and the colour is that of its mirror reflection in daylight. They and ε are means over polarisations. The film is free-standing and has that mean ε, and the sunlight is AM1.5G. The sphere is far smaller than the wavelength, and a value for a range is a mean over photon energy.", "r²SCAN puts the filled d bands of Ag too high, so any transitions from them begin too low, in a true metal by some tenths of an eV.", "The lowest plasmon is taken as the first energy at which ε₁ rises through zero with an ε₂ under 2, or under 5 if that zero is sharp. The strongest peak of energy loss can lie far higher. Over 8 eV ε₁ often grazes zero, so the plasmon can be many eV wide, and another zero could have counted. Its energy hasn't been tested against measurement."], "values": {"unscreened_plasma_energy_of_free_electrons_eV": 6.38, "least_unscreened_plasma_energy_over_polarisations_eV": 5.1, "polarisation_of_plasmon_and_onset": "across c", "lowest_plasmon_eV": 12.94, "interband_onset_eV": null, "reflectance_percent": {"450 nm": 66, "550 nm": 70, "633 nm": 69, "650 nm": 69}, "permittivity_at_633_nm": {"ε1": -16, "ε2": 20}, "interband_ε2": {"0.5 eV": 41, "0.75 eV": 51, "1 eV": 42, "1.25 eV": 30, "1.5 eV": 30, "2 eV": 19, "3 eV": 7.2, "5 eV": 4.8}, "plasmonic_quality_−ε1/ε2_at_633_nm": 0.79, "colour_CIELAB": {"L*": 87, "a*": -1, "b*": 4, "C*": 4}, "sunlight_absorbed_by_an_opaque_piece_percent": 29, "daylight_through_a_10_nm_film_percent": 25, "width_of_hyperbolic_range_eV": 0.0, "absorption_of_a_small_sphere_in_water_um2_per_um3": {"400 to 700 nm": 18, "700 to 1350 nm": 3.8}, "mean_interband_ε2_from_800_to_2500_nm": 39}, "structure": {"cell": {"a": 4.216, "c": 5.662}, "sites": [["Pt", "1a", 0, 0, 0], ["Ag", "1b", 0, 0, 0.5], ["Sn", "2d", "1/3", "2/3", 0.219]], "relaxed_in": "r²SCAN", "starting_structure": "a guess, made by putting other elements into a structure that a learned potential had relaxed, and scaling its cell"}, "ground_state": {"method": "r²SCAN", "program": "dft", "energy_above_hull_meV_per_atom": 49, "magnetic_order": "none"}, "notes_on_the_results": {"notes": ["The free electrons' plasma energy is 6.38 eV (6.9 across c and 5.1 along c). The plasmon is given for light polarised across c, where the crystal conducts best. With the transitions between bands, the lowest plasmon lies at 12.94 eV, where that polarisation's ε₁ rises through zero and ε₂, with the free electrons' part, is 1.2.", "Up to 8 eV, the mean ε₂ of the transitions between bands has a local peak of 52 at 0.8 eV. For light polarised across c, the ε₂ of the transitions between bands is already over 1 at 0.3 eV, the lowest energy that is looked at, so no onset is given. A clear window, in which it stays under 1 just above the plasmon, is looked for only where the plasmon lies under 5 eV.", "At 633 nm, by axis, ε is −22 + 22i across c and −3.3 + 16i along c. Depending on the polarisation, it reflects 77% across c and 55% along c, a contrast of 22 points.", "Between 0.5 and 5 eV, a small sphere of it in water absorbs with its most prominent peak at 4.88 eV, where its cross-section for each volume is 103 μm² per μm³ and ε is −2.2 + 4.1i. The sphere's plasmon needs ε₁ near −3.5 and a small ε₂.", "From 3.23 eV to 3.97 eV, ε₁ is negative for one polarisation and positive for another. But to count as hyperbolic it has to be larger in size than ε₂ in both, and no such range is 0.05 eV wide. Within that stretch it comes nearest at 3.44 eV, where ε is −4.7 + 8.6i across c and 1.0 + 9.5i along c."]}, "run_times": {"this_property": ["r²SCAN single point with independent-particle optics (4 atoms, 800 k-points, 65 bands, k·p interpolation between the k-points): 33 s on 4 vCPUs (AMD EPYC)."]}}